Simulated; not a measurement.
{"formula": "AgZnCr4S8", "space_group": "F-43m", "property": "shifts of the vibrations at Γ with pressure", "method": {"name": "harmonic modes at Γ, from force constants by displacements in r²SCAN, in cells with 2% less and more volume, with the shape and atoms relaxed, in the same magnetic order", "program": "The DFT code, with our own scripts for the modes and their slopes", "known_error": "In our only test on a metal, Sb, the slope was nearly twice the measured one, while in 14 insulators without moments, half of 62 measured slopes, all under 10 cm⁻¹ per GPa, were met within 0.4."}, "notes": ["A Grüneisen parameter is −d ln ν/d ln V, and a slope is that times the frequency over the bulk modulus, both at zero pressure and 0 K.", "In our tests, two codes' Grüneisen parameters differed by up to 0.15 for lines above 170 cm⁻¹, and mostly by up to 0.4 for those from 90 to 150, and none under 90 was compared. For a line near 90 cm⁻¹ that pressure softens fast, they were −5.9 and −4.4.", "In our tests on 20 non-magnetic metals in r²SCAN, 1.5 times the k-points along each axis changed the highest line's Grüneisen parameter by 3% or less in 18, and by 10 and 14% in the other two.", "The k-points can move a metal's low modes far: in our tests a denser mesh raised one by half in one metal, and made a large imaginary one real in another.", "The remaining notes are on the crystal's structure and ground state.", "Without a U, r²SCAN can turn an insulating sulfide or selenide with moments into a metal, as r²SCAN did GaV₄S₈ in our tests, though most such metals had no gap in HSE06 either.", "r²SCAN can give a metal moments that are too large, or that the real one lacks, and can choose the wrong order."], "caution": "Some of these results are doubtful; see the notes after them.", "values": {"highest_mode_slope_cm-1_per_GPa": 6.7, "highest_mode_gruneisen_parameter": 1.58, "least_gruneisen_parameter_of_modes_from_50_cm-1": -0.1, "modes": [{"frequency_cm-1": 93, "symmetry": "T2", "allowed_in": "Raman and infrared", "gruneisen_parameter": 0.8, "slope_cm-1_per_GPa": 0.9, "kinetic_energy_and_motion": "Ag 69%, S 17%"}, {"frequency_cm-1": 122, "symmetry": "T2", "allowed_in": "Raman and infrared", "gruneisen_parameter": 0.9, "slope_cm-1_per_GPa": 1.2, "kinetic_energy_and_motion": "Zn 69%, S 15%"}, {"frequency_cm-1": 131, "symmetry": "T1", "allowed_in": "neither Raman nor infrared", "gruneisen_parameter": -0.1, "slope_cm-1_per_GPa": -0.2, "kinetic_energy_and_motion": "Cr 60%, S 40%"}, {"frequency_cm-1": 185, "symmetry": "E", "allowed_in": "Raman", "gruneisen_parameter": 0.27, "slope_cm-1_per_GPa": 0.5, "kinetic_energy_and_motion": "Cr 82%, S 18%"}, {"frequency_cm-1": 229, "symmetry": "T2", "allowed_in": "Raman and infrared", "gruneisen_parameter": 1.46, "slope_cm-1_per_GPa": 3.7, "kinetic_energy_and_motion": "Cr 57%, S 22%"}, {"frequency_cm-1": 234, "symmetry": "T1", "allowed_in": "neither Raman nor infrared", "gruneisen_parameter": 1.25, "slope_cm-1_per_GPa": 3.2, "kinetic_energy_and_motion": "S 99%"}, {"frequency_cm-1": 240, "symmetry": "E", "allowed_in": "Raman", "gruneisen_parameter": 1.24, "slope_cm-1_per_GPa": 3.3, "kinetic_energy_and_motion": "S 99%"}, {"frequency_cm-1": 276, "symmetry": "T2", "allowed_in": "Raman and infrared", "gruneisen_parameter": 1.42, "slope_cm-1_per_GPa": 4.3, "kinetic_energy_and_motion": "S 93%"}, {"frequency_cm-1": 278, "symmetry": "A1", "allowed_in": "Raman", "gruneisen_parameter": 0.87, "slope_cm-1_per_GPa": 2.7, "kinetic_energy_and_motion": "Cr 84%, S 16%"}, {"frequency_cm-1": 283, "symmetry": "E", "allowed_in": "Raman", "gruneisen_parameter": 1.75, "slope_cm-1_per_GPa": 5.4, "kinetic_energy_and_motion": "S 83%, Cr 17%; stretches Cr–S"}, {"frequency_cm-1": 285, "symmetry": "T1", "allowed_in": "neither Raman nor infrared", "gruneisen_parameter": 1.53, "slope_cm-1_per_GPa": 4.8, "kinetic_energy_and_motion": "S 61%, Cr 39%; stretches Cr–S"}, {"frequency_cm-1": 295, "symmetry": "T2", "allowed_in": "Raman and infrared", "gruneisen_parameter": 1.56, "slope_cm-1_per_GPa": 5.0, "kinetic_energy_and_motion": "S 55%, Cr 45%; stretches Cr–S"}, {"frequency_cm-1": 330, "symmetry": "T2", "allowed_in": "Raman and infrared", "gruneisen_parameter": 1.74, "slope_cm-1_per_GPa": 6.3, "kinetic_energy_and_motion": "S 87%"}, {"frequency_cm-1": 357, "symmetry": "T2", "allowed_in": "Raman and infrared", "gruneisen_parameter": 1.58, "slope_cm-1_per_GPa": 6.2, "kinetic_energy_and_motion": "S 71%, Cr 27%; stretches Cr–S"}, {"frequency_cm-1": 363, "symmetry": "A1", "allowed_in": "Raman", "gruneisen_parameter": 1.66, "slope_cm-1_per_GPa": 6.6, "kinetic_energy_and_motion": "S 92%; stretches Cr–S and Zn–S"}, {"frequency_cm-1": 389, "symmetry": "A1", "allowed_in": "Raman", "gruneisen_parameter": 1.58, "slope_cm-1_per_GPa": 6.7, "kinetic_energy_and_motion": "S 91%; stretches Cr–S"}], "bulk_modulus_GPa": 91}, "structure": {"cell": {"a": 10.074}, "sites": [["Ag", "4a", 0, 0, 0], ["Zn", "4c", 0.25, 0.25, 0.25], ["Cr", "16e", 0.6258, 0.6258, 0.6258], ["S", "16e", 0.3846, 0.3846, 0.3846], ["S", "16e", 0.8611, 0.8611, 0.8611]], "relaxed_in": "r²SCAN", "starting_structure": "a calculated one, made by putting other elements into a structure from the Materials Project or the Crystallography Open Database and relaxing it with the learned potential PET-OMat"}, "ground_state": {"method": "r²SCAN", "program": "dft", "energy_above_hull_meV_per_atom": 12, "magnetic_order": "ferromagnetic"}, "notes_on_the_results": {"notes": ["If it's really a metal, free electrons largely hide the infrared lines.", "A separate calculation of its harmonic spectrum, by frozen waves, found no imaginary mode at its own wavevectors.", "The remaining notes are on the crystal's structure and ground state.", "The ground state's Fermi level lies about 0.2 eV below a gap of about 1.0 eV, with 1 hole between them for every 14 atoms."]}, "run_times": {"this_property": ["r²SCAN relaxation in a fixed cell, 3 runs (14 atoms, 7×7×7 k-mesh, spin-polarised): from 18 s (2 steps) to 27 s (3 steps) on 16 vCPUs (AMD EPYC), summing to 64 s.", "r²SCAN finite-difference Γ-point phonons with their ground state, 3 runs (14 atoms, 7×7×7 k-mesh, spin-polarised): 7.9 to 8.9 min each on 16 vCPUs (Intel Xeon), summing to 25 min.", "Together these used 6.9 vCPU-hours."]}}